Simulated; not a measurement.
{"formula": "TiFe", "space_group": "Pm-3m", "property": "sound speeds, the Debye temperature, and rough estimates of the thermal conductivity", "method": {"name": "Christoffel's equation for sound, starting from the crystal as relaxed in optB86b-vdW", "program": "VASP 6.6.1", "run_in": "optB86b-vdW", "by_quantity": ["Debye temperature, longitudinal speed of sound, transverse speed of sound: optB86b-vdW, from the elastic constants"], "in_general": "The elastic constants, from strained cells in the ground state's own method, give the speeds and the Debye temperature. Cahill's model gives the conductivity of a glass, and Slack's formula a rough one for the crystal, with no scattering calculated and the anharmonicity guessed from Poisson's ratio. In our test on 51 measured crystals, with r²SCAN's elastic constants, Slack's was typically off by a factor of 2.6, either way. The ground state's own program gives the stresses. Our own scripts fit the elastic constants to them, and apply the published formulas."}, "structure": {"cell": {"a": 2.93}, "sites": [["Ti", "1a", 0, 0, 0], ["Fe", "1b", 0.5, 0.5, 0.5]], "relaxed_in": "optB86b-vdW", "starting_structure": "a measured one from the Crystallography Open Database"}, "values": {"longitudinal_sound_speed_of_a_polycrystal_in_km/s": 7.02, "shear_sound_speed_of_a_polycrystal_in_km/s": 3.84, "Debye_mean_of_the_sound_speeds_in_km/s": 4.24, "highest_sound_speed_in_any_direction_in_km/s": 7.67, "lowest_sound_speed_in_any_direction_in_km/s": 3.35, "acoustic_impedance_of_a_polycrystal_in_MRayl": 48.1, "Debye_temperature_from_the_elastic_constants_in_K": 542, "least_lattice_thermal_conductivity_at_300_K_by_Cahill's_model_in_W/(m_K)": 1.22, "lattice_thermal_conductivity_at_300_K_by_Slack's_formula_in_W/(m_K)": null}, "notes_on_the_results": {"notes": ["Sound, from the elastic constants by VASP's optB86b-vdW: in a polycrystal 7.02 km/s lengthwise and 3.84 in shear, from a bulk modulus of 203 GPa, a shear modulus of 101 GPa and a density of 6.84 g/cm³. Its acoustic impedance is 48.1 MRayl.", "The three waves' speeds in km/s are 7.67, 3.35 and 3.35 along a. Over all directions they range from 3.35 to 7.67.", "Debye temperature: 542 K, from a mean speed of 4.24 km/s, which is over the single crystal's directions and weights the slowest waves most.", "Cahill's model gives 1.22 W/(m K) at 300 K for the conductivity that its lattice would have as a glass, which is roughly the least that it could have.", "In optB86b-vdW it is a metal, whose electrons carry and scatter heat, so Slack's estimate is left out."]}, "run_times": {"this_calculation": ["The learned potential PET-OMat, finite-difference Hessian to precondition DFT's relaxation, 2 runs (2 atoms): 1 s each on 4 vCPUs (AMD EPYC).", "VASP, optB86b-vdW relaxation in a fixed cell for the elastic constants, 2 runs (2 atoms, 28×28×28 k-mesh, 1 step): 4.7 to 5.2 min each on 16 vCPUs (Intel Xeon).", "Together these used 2.7 vCPU-hours."]}}